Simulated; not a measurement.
{"formula": "Ag4SF3", "space_group": "P2/c", "property": "band gap", "method": {"name": "HSE06, without phonons or spin–orbit coupling", "program": "dft", "known_error": "In our tests HSE06 closed several narrow gaps, of up to 0.3 eV, and an optical one of 0.75 eV. A zero can also be false where the real crystal has a lower symmetry."}, "notes": ["The calculation keeps the crystal's symmetry, so it could miss a gap that needs orbitals or charges to order, or atoms to pair."], "values": {"band_gap_eV": 0.0}, "structure": {"cell": {"a": 5.493, "b": 7.523, "c": 6.315, "beta": 110.99}, "sites": [["Ag", "4g", 0.2251, 0.128, 0.4841], ["Ag", "4g", 0.2799, 0.3627, 1.0099], ["S", "2e", 0, 0.388, 0.25], ["F", "2e", 0, 0.8686, 0.25], ["F", "2f", 0.5, 0.0818, 0.25], ["F", "2f", 0.5, 0.6555, 0.25]], "relaxed_in": "r²SCAN", "starting_structure": "a calculated one from the Alexandria database"}, "ground_state": {"method": "r²SCAN", "program": "dft", "energy_above_hull_meV_per_atom": 39, "band_gap_eV": 0.0, "magnetic_order": "none"}, "run_times": {"this_property": ["HSE06 single point with band energies (16 atoms, 60 k-points, bands at 9 k-points): 85 s on 16 vCPUs (Intel Xeon).", "HSE06 single point (16 atoms, 60 k-points): 31 s on 16 vCPUs (Intel Xeon).", "Together these used 31 vCPU-minutes."]}}